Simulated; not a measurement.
{"formula": "CuPdO3", "space_group": "Cmc2_1", "property": "band gap", "method": {"name": "HSE06, without phonons or spin–orbit coupling", "program": "dft", "known_error": "In our tests on nine magnetic oxides of copper, HSE06's gap was always wider than the measured one, by 1.4 eV on average."}, "notes": ["The remaining notes are on the crystal's structure and ground state.", "r²SCAN binds monovalent Cu in oxides too weakly against divalent Cu and the metal, by about 0.1 eV for each Cu atom in our test against measurement. So it makes Cu₂O unstable against CuO and Cu, though the real one is stable.", "Without a U, r²SCAN can turn an insulating oxide or halide with moments into a metal.", "r²SCAN can give a metal moments that are too large, or that the real one lacks, and can choose the wrong order."], "caution": "The crystal's structure or ground state is in some doubt; see the notes after the results.", "values": {"band_gap_eV": 0.26, "gap_type": "direct", "valence_top_at": "Γ", "conduction_bottom_at": "Γ", "least_direct_gap_eV": 0.26, "sizes_of_the_largest_moments_within_atomic_spheres_μB": {"Cu": 0.76, "O": 0.13}}, "structure": {"cell": {"a": 3.057, "b": 13.995, "c": 4.87}, "sites": [["Cu", "4a", 0, 0.0243, 0], ["Pd", "4a", 0, 0.3272, 0.0126], ["O", "4a", 0, 0.1094, 0.3109], ["O", "4a", 0, 0.2158, 0.75], ["O", "4a", 0, 0.447, 0.2405]], "relaxed_in": "r²SCAN", "starting_structure": "a calculated one from the Alexandria database"}, "ground_state": {"method": "r²SCAN", "program": "dft", "energy_above_hull_meV_per_atom": 80, "band_gap_eV": 0.0, "magnetic_order": "ferromagnetic"}, "notes_on_the_results": {"notes": ["Both edges belong to the minority spin.", "The remaining notes are on the crystal's structure and ground state.", "Another structure of this formula, one from Alexandria in space group Cmmm, lies 80 meV per atom below the crystal."]}, "run_times": {"this_property": ["HSE06 single point with band energies, 3 runs (10 atoms, 162 k-points, spin-polarised): from 88 s (bands at 4 k-points) to 2.0 min (bands at 13 k-points) on 16 vCPUs (Intel Xeon), summing to 5.1 min.", "PBEsol+U single point, 2 runs (10 atoms, 36 k-points, spin-polarised): 9 to 17 s each on 4 vCPUs (Intel Xeon).", "PBEsol+U search for the lowest filling of the orbitals (10 atoms, 36 k-points, spin-polarised, light settings): 57 s on 4 vCPUs (Intel Xeon).", "Together these used 87 vCPU-minutes."]}}